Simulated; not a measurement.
{"defect": "interstitial H", "place": "1.1 Å into the amorphous SiO₂ from interface 2, strained Si₀.₅Ge₀.₅(001) under SiO₂", "stack": "SiO₂ on strained Si₀.₅Ge₀.₅(001)", "series": ["interstitial H in a stack of SiO₂ on strained Si₀.₅Ge₀.₅(001), by its depth at interface 2, strained Si₀.₅Ge₀.₅(001) under SiO₂"], "model": "The clean cell has 208 atoms and is 10.9 × 10.9 Å in the plane. It repeats 18 Å of Si₀.₅Ge₀.₅ and 12 Å of amorphous SiO₂, with no vacuum. In the plane the Si₀.₅Ge₀.₅ has r²SCAN's lattice constant of Si (a = 5.444 Å). The alloy is ordered, but its atoms that bond to the film's anions are all Si, and so are those that bear H. Its band edges are those of a 16-atom cell, which in r²SCAN lay within 0.06 eV (about 10% of the gap) of the mean of six random 64-atom ones. The film is one small, fully bonded network of about 2.2 g/cm³, which stands in for the glass. The channel's atoms with one, two and three bonds to O number 2, 5 and 2 at interface 1, and 2, 5 and 0 at interface 2. The cell has the bonds of a model of SiO₂ on Si(001). That is one of 48 networks that were annealed by switching bonds under a model of springs, with six H atoms on chosen sorts of site. The learned potential PET-MAD relaxed the lowest, and r²SCAN chose among eight for a low energy, a clean gap, a small field in the channel and a usual density. The cell was aged until 47 anneals and pushes with PET-MAD proposed nothing that r²SCAN put 0.01 eV lower. r²SCAN then relaxed its atoms and its period. A real interface has many local structures, and this is only one. The disorder of so small a cell leaves a built-in field of about 0.5 V/nm in the film, in HSE06, which shifts its levels with depth.", "method": "Plane-wave PAW DFT in our DFT code, with waves that fade out about a cutoff of 510 eV and end at 561, the one k-point (¼, ¼, ¼) and 0.01 eV of Gaussian smearing. The meta-GGA r²SCAN and the screened hybrid HSE06 each relaxed all the atoms, at a fixed lattice. The learned potential PET-MAD, which knows no charge, relaxed 74 starts near this site and proposed 32 forms. Rough neutral single points, and then the relaxed states' orbitals, suggested which charges could be stable with the Fermi level between about -1.6 and 2.5 eV on HSE06's scale below. No charge past ±4 was tried, nor past ±2 in a cell that differs from the clean one only by an O atom or an added H. r²SCAN relaxed the likeliest forms, and some that were built by rule, with the charge +1, 0 or −1. In each charge that it held, it also relaxed any new form among the lowest two that another learned potential found from those forms and 32 or more distortions. That search had two rounds, whose starts and forms are counted together, repeats included. The second had more and other distortions, and handed up to twice as many forms to r²SCAN. HSE06 relaxed the lowest of them and further starts, with the charge +1, 0 or −1. Each charge's lowest state was then solved again, in every functional, with a free spin and a search for lower electronic states. A charge counts only if it stays at the defect. Its periodic images are removed by this study's own solution of Komsa and Pasquarello's model, with a Gaussian charge and a fitted dipole between layers of calculated permittivity, lined up at the far atoms. As a check, HSE06 relaxed each state again in a cell of twice the area, without that search. A layer's band edges are calculated apart, in the same functional on a k-mesh, and lined up by the potential at its inner atoms. They are the bulk material's, and lack a thin layer's confinement, though a monolayer's are those of the lone sheet. A crystal's have r²SCAN's shift from spin–orbit coupling, which nothing else has, and a glass's lie in the tails of its bands. No energy has vibrations or temperature.", "known_errors": "Against 10 measured levels of dangling bonds at Si and SiC under SiO₂, HSE06 was 0.58 eV off on average (28% of the gap). That failed our check, as it did no better between like cases than predicting no change. On Si its +1/0 levels were on average 0.31 eV too low (28%), and its 0/−1 levels 0.13 eV too high (12%). On SiC those of a C adatom over a second-layer C, which may not be the measured centre, were 2.01 eV too high (62%). Against 46 measured levels of main-group defects in bulk crystals, placed in the middle of such stacks' channels, HSE06 gave a value for 43, and was 0.13 eV off on average (7% of the gap). That missed our marks, but beat predicting no change between like cases. Against 24 measured levels of transition metals placed likewise, HSE06 was 0.18 eV off on average (13% of the gap). That passed our check. Against 9 measured levels in insulators, which are less surely assigned, HSE06 gave a value for 7, and was 0.54 eV off on average (8% of the insulator's calculated gap), mostly too low. That missed our marks, but beat predicting no change between like cases. Against 36 measured valence offsets at insulators, HSE06 was 0.73 eV off on average (36% of their size), mostly too low. That missed our marks, but beat predicting no change between like cases. HSE06's isotropic hyperfine couplings were a median of 22% from 9 measured ones. That missed our marks, but beat predicting no change between like cases. This stack's HSE06 barrier for electrons from Si₀.₅Ge₀.₅ into amorphous SiO₂, as a mean over its interfaces, is 0.70 eV (23%) under one laboratory's measurement. A 4×4 k-mesh moved r²SCAN's formation energies of seven defects by up to 0.03 eV (about 1%) in a stack on Si that is 12 Å wide, and a Si vacancy's by 0.18 eV (about 5%) in one of 11 Å. The search for forms had one round unless the method says two, and it can miss a lower one, above all in a glass. After one round, a harder search put some charge over 0.1 eV lower in r²SCAN in 18 of 70 random defects, by 0.55 eV on average (19% of those formation energies) and up to 1.3. After two, a third round did so in 8 of 50 others, by 0.47 eV on average (23% of those formation energies) and up to 1.0. A state with fewer than two unpaired electrons had our DFT code's light search for lower electronic states, and its standard one lowered none of 180 such states. In 139 defects, VASP's r²SCAN levels on the same structures differed by 0.02 eV on average (0.8% of the first layer's HSE06 gap).", "notes": ["In charge +1 the atoms ended in different forms in HSE06 and r²SCAN, so part of their difference is one of structure.", "In HSE06's charge 0 the defect's rebonding has left Ge11 short of a bond, about 5 Å away and 2.0 Å into the Si₀.₅Ge₀.₅ from interface 2, strained Si₀.₅Ge₀.₅(001) under SiO₂. In charge 0 an unpaired electron is centred there. A carrier on such an atom counts as staying at the defect, but the place given and the model of the images don't follow it there. ", "The defect may have further levels in its own layer's wider gap, since a charge whose orbital lies in the bands of Si₀.₅Ge₀.₅ can't be kept on it here."], "conventions": "Edges, levels and orbitals count from each functional's own valence edge of Si₀.₅Ge₀.₅, where that layer comes nearest to the defect. A formation energy has the Fermi level there, and exchanges atoms with H₂ molecules. Atoms keep their numbers in the clean stack. The near atoms' places count from the defect's centre, with z across the layers. Each is at its periodic image nearest that, so a bond may cross the cell's edge. An IAO charge is an atom's charge in our DFT code's intrinsic atomic orbitals. A distortion includes any shift of whole layers against each other, which so small a cell can exaggerate.", "band_edges_eV": {"HSE06": {"Si₀.₅Ge₀.₅": {"valence": 0.0, "conduction": 0.74}, "amorphous SiO₂": {"valence": -4.61, "conduction": 2.86}}, "HISS": {"Si₀.₅Ge₀.₅": {"valence": 0.0, "conduction": 0.98}, "amorphous SiO₂": {"valence": -5.14, "conduction": 3.4}}, "TASK": {"Si₀.₅Ge₀.₅": {"valence": 0.0, "conduction": 0.72}, "amorphous SiO₂": {"valence": -4.37, "conduction": 4.13}}, "r²SCAN": {"Si₀.₅Ge₀.₅": {"valence": 0.0, "conduction": 0.42}, "amorphous SiO₂": {"valence": -3.98, "conduction": 2.38}}, "G₀W₀ from HSE06, in the bulk crystal, on HSE06's scale, with no like correction to the defect's levels": {"known_error": "G₀W₀'s edges aren't shown to be better than the hybrids'. It has no vertex terms or vibrations, its gap of Si is 1.41 eV, or 26% over the 1.12 measured at room temperature, and a start from r²SCAN made seven crystals' gaps 6 to 15% narrower.", "Si₀.₅Ge₀.₅": {"valence": -0.55, "conduction": 0.43}}}, "lowest held charges as the Fermi level rises through the gap of Si₀.₅Ge₀.₅": {"HSE06": ["+1", "0", "−1"], "HISS": ["+1", "0", "−1"], "TASK": ["0", "−1"], "r²SCAN": ["0", "−1"]}, "charge_transition_levels": [{"charges": "+1/0", "eV": {"HSE06": 0.21, "HISS": 0.33, "TASK": -0.46, "r²SCAN": -0.16}, "against Si₀.₅Ge₀.₅": {"in the gap": ["HSE06", "HISS"], "under the valence edge": ["TASK", "r²SCAN"]}, "in_HSE06": {"both_charges_can_be_the_lowest": true, "mass_weighted_distortion_angstrom_root_u": 6.0, "note": "The two charges differ in their bonds, so the distortion and any relaxation energy include that rebonding, which may have a barrier.", "from the edges of Si₀.₅Ge₀.₅, eV": {"over_valence": 0.21, "under_conduction": 0.53}, "from the edges of amorphous SiO₂, eV": {"over_valence": 4.82, "under_conduction": 2.65}, "eV in a cell of twice the area": 0.3}}, {"charges": "0/−1", "eV": {"HSE06": 0.3, "HISS": 0.54, "TASK": 0.14, "r²SCAN": 0.14}, "against Si₀.₅Ge₀.₅": {"in the gap": ["HSE06", "HISS", "TASK", "r²SCAN"]}, "in_HSE06": {"both_charges_can_be_the_lowest": true, "mass_weighted_distortion_angstrom_root_u": 3.9, "note": "The two charges differ in their bonds, so the distortion and any relaxation energy include that rebonding, which may have a barrier.", "from the edges of Si₀.₅Ge₀.₅, eV": {"over_valence": 0.3, "under_conduction": 0.43}, "from the edges of amorphous SiO₂, eV": {"over_valence": 4.92, "under_conduction": 2.56}, "at the fixed atoms of charge 0": {"vertical_level_eV": 0.65, "relaxation_energy_eV": 0.35}, "eV in a cell of twice the area": 0.21}}], "U = E(q+1) + E(q−1) − 2E(q), in eV, by q": {"0": {"HSE06": 0.1, "HISS": 0.21, "TASK": 0.59, "r²SCAN": 0.3}}, "charge_states": [{"charge": "+1", "formation_energy_eV": {"HSE06": 0.96, "HISS": 0.87, "r²SCAN": 1.16}, "in_HSE06": {"net_spin_moment_mu_B": 0, "atoms": [{"atom": "H209", "bonds_angstrom": {"O205": 0.998}, "iao_charge": 0.41}], "new_bonds_angstrom": {"O205–H209": 1.0}, "largest_move_of_a_host_atom_angstrom": {"within 5 Å": 0.21, "beyond": 0.13}, "included_correction_for_periodic_images_eV": 0.08, "near_atoms_angstrom": {"H209": [-0.22, 2.16, 0.01], "O160": [-2.17, 0.5, 0.31], "O205": [-0.19, 2.12, 1.01], "Si3": [-1.42, 0.96, 1.68], "O167": [1.84, 0.65, -1.41], "O175": [2.18, -0.81, 0.74], "Si128": [2.46, -0.75, -0.86], "O207": [-1.96, -1.45, -1.38], "O151": [-0.31, 2.21, -1.77], "Si2": [1.38, -1.9, 1.68], "Si12": [-0.21, -0.66, 2.94], "Si130": [0.97, 1.46, -2.52], "O181": [1.71, -2.03, -1.54], "Si139": [-3.01, -0.7, -0.42], "O187": [0.83, -3.05, 0.64], "O164": [0.42, 0.37, -3.57], "Si133": [0.99, -3.36, -0.94]}}, "change of HSE06's formation energy in a cell of twice the area, eV": 0.0, "higher_forms_without_the_electronic_search": {"HSE06": [{"eV_higher": 0.27, "net_spin_moment_mu_B": 0, "new_bonds_angstrom": {"Si3–H209": 1.47}, "broken_bonds_angstrom": {"Si3–Ge11": 3.54}}], "r²SCAN": [{"eV_higher": 0.08, "net_spin_moment_mu_B": 0, "new_bonds_angstrom": {"O205–H209": 1.01}}, {"eV_higher": 0.28, "net_spin_moment_mu_B": 0, "new_bonds_angstrom": {"O151–H209": 1.02}}, {"eV_higher": 0.43, "net_spin_moment_mu_B": 0, "new_bonds_angstrom": {"Si4–H209": 1.7, "Si12–O205": 1.67}, "broken_bonds_angstrom": {"Si3–Si12": 3.13, "Si4–O205": 3.98}}, {"eV_higher": 0.53, "net_spin_moment_mu_B": 0, "new_bonds_angstrom": {"O175–H209": 0.98}}]}}, {"charge": "0", "formation_energy_eV": {"HSE06": 1.17, "HISS": 1.2, "r²SCAN": 1.0}, "in_HSE06": {"net_spin_moment_mu_B": 1, "atoms": [{"atom": "H209", "bonds_angstrom": {"Si3": 1.473}, "iao_charge": -0.18}, {"atom": "Ge11", "bonds_angstrom": {"Si19": 2.387, "Si8": 2.409, "Ge24": 2.417}, "bond_angles_degrees": [96.0, 106.2, 123.0], "iao_charge": -0.13, "iao_charge_in_the_clean_stack": -0.2}, {"atom": "Si3", "bonds_angstrom": {"H209": 1.473, "O205": 1.638, "O160": 1.656, "Si12": 2.394}, "bond_angles_degrees": [99.8, 100.8, 106.8, 109.7, 115.7, 121.2], "iao_charge": 1.15, "iao_charge_in_the_clean_stack": 1.09}], "new_bonds_angstrom": {"Si3–H209": 1.47}, "broken_bonds_angstrom": {"Si3–Ge11": 3.27}, "largest_move_of_a_host_atom_angstrom": {"within 5 Å": 0.9, "beyond": 0.07}, "hirshfeld_spins": {"Ge11": 0.43}, "hyperfine_couplings_MHz": [{"atom": "Ge11", "isotope": "Ge-73", "isotropic": -97.4, "principal_values": [-145.4, -74.1, -72.6]}, {"atom": "Si19", "isotope": "Si-29", "isotropic": -16.3, "principal_values": [-25.9, -12.8, -10.2]}, {"atom": "Si14", "isotope": "Si-29", "isotropic": -6.1, "principal_values": [-17.6, -0.7, 0.1]}, {"atom": "Si8", "isotope": "Si-29", "isotropic": 6.8, "principal_values": [-10.1, 14.7, 15.7]}], "localised_orbitals": [{"eV": 0.71, "spin": "down", "filling": 0.0, "share_on_the_near_atoms": 0.62, "largest_shares": {"Ge11": 0.33, "Si8": 0.07, "Si19": 0.06}}], "included_correction_for_periodic_images_eV": 0.0, "near_atoms_angstrom": {"H209": [0.0, 0.0, 0.0], "Si3": [-0.8, 0.68, 1.03], "O160": [-2.31, 0.58, 0.36], "O167": [1.91, 0.68, -1.42], "O205": [-0.19, 2.2, 1.17], "O175": [2.26, -0.83, 0.78], "Si128": [2.47, -0.73, -0.84], "O207": [-1.98, -1.4, -1.35], "O151": [-0.31, 2.19, -1.89], "Si2": [1.42, -1.89, 1.73], "Si12": [-0.2, -0.62, 2.95], "O181": [1.7, -1.99, -1.51], "Si130": [1.0, 1.47, -2.52], "Si139": [-3.06, -0.64, -0.41], "O187": [0.86, -3.03, 0.67], "Si133": [1.0, -3.33, -0.91], "O164": [0.51, 0.37, -3.6], "Ge11": [-2.9, 2.14, 3.07], "Si19": [-1.53, 3.49, 4.49], "Si8": [-4.74, 3.03, 1.8], "Ge24": [-4.24, 0.76, 4.53]}}, "change of HSE06's formation energy in a cell of twice the area, eV": 0.09, "higher_forms_without_the_electronic_search": {"r²SCAN": [{"eV_higher": 0.24, "net_spin_moment_mu_B": 1, "new_bonds_angstrom": {"Si2–H209": 1.5}, "broken_bonds_angstrom": {"Si2–Ge13": 2.98}}, {"eV_higher": 0.29, "net_spin_moment_mu_B": 1, "new_bonds_angstrom": {"Si4–H209": 1.46}, "broken_bonds_angstrom": {"Si4–Si10": 3.35}}, {"eV_higher": 0.44, "net_spin_moment_mu_B": 1, "new_bonds_angstrom": {"Si3–H209": 1.48, "Si12–O205": 1.64}, "broken_bonds_angstrom": {"Si3–Si12": 3.12, "Si4–O205": 4.91}}, {"eV_higher": 1.01, "net_spin_moment_mu_B": 1, "new_bonds_angstrom": {"O205–H209": 0.97}, "broken_bonds_angstrom": {"Si4–O205": 2.95}}, {"eV_higher": 1.09, "net_spin_moment_mu_B": 1, "new_bonds_angstrom": {"O205–H209": 0.97}, "broken_bonds_angstrom": {"Si3–O205": 2.88}}]}}, {"charge": "−1", "formation_energy_eV": {"HSE06": 1.47, "HISS": 1.73, "r²SCAN": 1.14}, "in_HSE06": {"net_spin_moment_mu_B": 0, "atoms": [{"atom": "H209", "bonds_angstrom": {"Si3": 1.508}, "iao_charge": -0.23}], "new_bonds_angstrom": {"Si3–H209": 1.51}, "largest_move_of_a_host_atom_angstrom": {"within 5 Å": 0.56, "beyond": 0.14}, "included_correction_for_periodic_images_eV": 0.02, "near_atoms_angstrom": {"H209": [-0.18, 0.08, 0.24], "Si3": [-1.03, 0.82, 1.25], "O167": [1.86, 0.7, -1.38], "O175": [2.23, -0.83, 0.81], "O160": [-2.44, 0.62, 0.33], "O205": [-0.16, 2.25, 1.19], "Si128": [2.41, -0.72, -0.8], "O207": [-2.02, -1.38, -1.37], "O151": [-0.35, 2.21, -1.9], "Si2": [1.4, -1.9, 1.76], "O181": [1.63, -1.97, -1.5], "Si12": [-0.21, -0.64, 2.97], "Si130": [0.96, 1.47, -2.49], "Si139": [-3.1, -0.63, -0.43], "O187": [0.88, -3.06, 0.71], "Si133": [0.98, -3.33, -0.88], "O164": [0.49, 0.35, -3.56]}}, "change of HSE06's formation energy in a cell of twice the area, eV": 0.0, "higher_forms_without_the_electronic_search": {"r²SCAN": [{"eV_higher": 0.1, "net_spin_moment_mu_B": 0, "new_bonds_angstrom": {"Si2–H209": 1.53}}, {"eV_higher": 0.31, "net_spin_moment_mu_B": 0, "new_bonds_angstrom": {"Si4–H209": 1.5}}, {"eV_higher": 0.67, "net_spin_moment_mu_B": 0, "new_bonds_angstrom": {"Si3–H209": 1.48, "Si12–O205": 1.65}, "broken_bonds_angstrom": {"Si3–Si12": 3.13, "Si4–O205": 5.32}}, {"eV_higher": 0.8, "net_spin_moment_mu_B": 0, "new_bonds_angstrom": {"Si12–H209": 1.58}}, {"eV_higher": 0.88, "net_spin_moment_mu_B": 0, "new_bonds_angstrom": {"Si128–H209": 1.57}}, {"eV_higher": 1.02, "net_spin_moment_mu_B": 0, "new_bonds_angstrom": {"Si130–H209": 1.47}}, {"eV_higher": 1.27, "net_spin_moment_mu_B": 0, "new_bonds_angstrom": {"Si128–H209": 1.5}}, {"eV_higher": 1.3, "net_spin_moment_mu_B": 0, "new_bonds_angstrom": {"O205–H209": 0.97}, "broken_bonds_angstrom": {"Si4–O205": 3.52}}, {"eV_higher": 1.42, "net_spin_moment_mu_B": 0, "new_bonds_angstrom": {"O205–H209": 0.97}, "broken_bonds_angstrom": {"Si3–O205": 3.38}}]}}], "agreement_of_the_functionals": {"formation_energies_of_one_sign": "3 of 3"}, "run_times": ["r²SCAN relaxation in our DFT code (208 atoms): 57 s on 16 vCPUs (AMD EPYC).", "search of the defect's forms with the learned potential PET-MAD, 2 runs (209 atoms): 287 to 338 s each on 16 vCPUs (AMD EPYC, Intel Xeon).", "r²SCAN single point with a search for lower states in our DFT code (208 atoms): 113 s on 16 vCPUs (AMD EPYC).", "r²SCAN rough single points on the proposed forms in our DFT code, 8 runs (209 atoms): 74 to 125 s each on 16 vCPUs (AMD EPYC, AMD EPYC 9755, Intel Xeon, Intel Xeon 6975P-C).", "r²SCAN relaxation in our DFT code, 35 runs (209 atoms): 11 to 26 s each on one H100.", "relaxations with a learned potential, and not DFT, 5 runs (209 atoms): 3 to 14 s each on one shared H100.", "r²SCAN single point with a search for lower states in our DFT code, 5 runs (209 atoms): 13 to 22 s each on one H100.", "HSE06 relaxation in our DFT code (208 atoms): 292 s on 16 vCPUs (AMD EPYC).", "HSE06 single point with a search for lower states in our DFT code (208 atoms): 31 s on one H200.", "HSE06 relaxation in our DFT code, 7 runs (209 to 417 atoms): 15 to 69 s each on one H100.", "HSE06 single point with a search for lower states in our DFT code, 5 runs (209 atoms): 33 to 213 s each on one H100.", "HISS single point with a search for lower states in our DFT code, 4 runs (208 to 209 atoms): 49 to 65 s each on one H100.", "TASK single point with a search for lower states in our DFT code, 3 runs (209 atoms): 12 to 14 s each on one H100.", "TASK single point with a search for lower states in our DFT code (208 atoms): 99 s on 16 vCPUs (AMD EPYC).", "HSE06 relaxation in our DFT code (416 atoms): 37 s on one H200."]}